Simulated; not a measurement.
{"formula": "Rb2TaTe3", "space_group": "P-1", "property": "Bader charges", "method": {"name": "r²SCAN+rVV10, with Bader's analysis of the density", "program": "our DFT code", "known_error": "In our tests on over 100 crystals, our DFT code's and VASP's mean charges of an element differed by 0.01 e in the median, and by about 0.3 e at most, in perchlorates, where our DFT code's match a calculation with all the electrons."}, "notes": ["Sites are numbered by element in the order of the structure's list, and are given only where an element's atoms differ by 0.05 e or more.", "A Bader charge is not an oxidation state: in a salt it's usually smaller, and in an alloy it also counts how the atoms share the space.", "Our own script averages the atoms' charges, and gives any maximum of the density on a bond between two like atoms of a non-metal or metalloid to those atoms.", "The values leave out spin–orbit coupling.", "The remaining notes are on the crystal's structure and ground state.", "The gap in r²SCAN+rVV10 is typically 20 to 30% too narrow, by our tests."], "values": {"mean_charges_e": {"Rb": 0.81, "Ta": 1.26, "Te": -0.96}, "charges_of_unlike_sites_e": {"Te1": -1.02, "Te2": -0.85, "Te3": -1.0}, "mean_basin_volumes_Å3": {"Rb": 30.8, "Ta": 19.6, "Te": 55.3}}, "structure": {"cell": {"a": 7.656, "b": 8.093, "c": 9.313, "alpha": 73.95, "beta": 69.61, "gamma": 68.84}, "sites": [["Rb", "2i", 0.0898, 0.19, 0.1349], ["Rb", "2i", 0.375, 0.5383, 0.3046], ["Ta", "2i", 0.3799, 0.0485, 0.6591], ["Te", "2i", 0.1425, 0.3663, 0.7126], ["Te", "2i", 0.2644, 0.9136, 0.4873], ["Te", "2i", 0.3913, 0.8195, 0.918]], "relaxed_in": "r²SCAN+rVV10", "starting_structure": "a calculated one from the Open Quantum Materials Database"}, "ground_state": {"method": "r²SCAN+rVV10", "program": "our DFT code", "energy_above_hull_meV_per_atom": 44, "magnetic_order": "none"}, "run_times": {"this_property": ["Our DFT code, r²SCAN+rVV10 single point with Bader charges (12 atoms, 80 k-points): 14 s on 16 vCPUs (AMD EPYC)."]}}